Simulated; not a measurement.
{"formula": "Ca3Ga2N4", "space_group": "C2/c", "property": "point defect", "of": {"defect": "Si on Ga's site"}, "method": {"name": "DD-RSH-CAM supercell at one k-point, with the atoms held where r²SCAN left them after a search in PBEsol, and corrected for its size", "program": "VASP 6.6.1, with our DFT code for the band gap and the permittivities, and pydefect 0.10.1 for the correction", "known_error": "Seventeen donors' levels were 0.19 eV from measured ones on average, but the six deeper than 0.1 eV were 0.4 off and the worst 1.7."}, "notes": ["Charges from +1 to −1 were calculated, in a supercell of 72 atoms whose images lie 10.0 Å apart. There, at one mean-value k-point, away from Γ, VASP relaxed nine defect structures with PBEsol, and then, with r²SCAN, the best at each charge that the defect held. A relaxation stops, often at its first step in the second functional, once it is predicted to gain under 4 meV more in the first or 8 meV in the second, and that gain is counted. One that runs out of steps may have up to 50 meV left. The size correction (after Kumagai and Oba) uses a static permittivity of 16 to 23 by axis.", "Only the nearest neighbours are listed, so longer bonds may be left out.", "The remaining notes are on the crystal's structure and ground state.", "The gap in r²SCAN is typically 20 to 30% too narrow, by our tests."], "caution": "Some of these results are doubtful; see the notes after them.", "values": {"host_band_gap_eV": 3.54, "stable_charges": [1, -1], "further_charges_may_be_stable": true, "transition_levels": [{"charges": "+1/-1", "above_valence_band_eV": 3.49, "below_conduction_band_eV": 0.04}]}, "structure": {"cell": {"a": 10.628, "b": 8.321, "c": 5.553, "beta": 91.19}, "sites": [["Ca", "4e", 0, 0.1016, 0.25], ["Ca", "8f", 0.1163, 0.3647, 0.5449], ["Ga", "8f", 0.203, 0.1192, 0.9054], ["N", "8f", 0.1178, 0.325, 0.0185], ["N", "8f", 0.158, 0.0812, 0.568]], "relaxed_in": "r²SCAN", "starting_structure": "a measured one from the Crystallography Open Database"}, "ground_state": {"method": "r²SCAN", "program": "our DFT code", "energy_above_hull_meV_per_atom": 0, "magnetic_order": "none"}, "notes_on_the_results": {"notes": ["VASP then ran DD-RSH-CAM on three of the defect's structures and on the perfect cell, with the atoms held. Those are the states that were stable in r²SCAN or might become so, and the hybrid hasn't tested any other charge. The valence-band top is the perfect cell's highest level, moved by r²SCAN's step from its k-point to the true top, and the gap of 3.5 eV is DD-RSH-CAM's by our DFT code. DD-RSH-CAM's share of exact exchange falls from 100% at short range to 18% at long range, which is the inverse of the crystal's electronic permittivity, and is half way between at 0.3 Å.", "As the Fermi level rises through the gap, the defect's charge goes from +1 to −1. (+1/−1) lies 3.49 eV above the valence-band top and 0.04 eV below the conduction-band bottom. It takes more than one electron at once, but there the charge 0 lies 0.03 eV higher by a hydrogen-like estimate, so near that a negative U isn't shown.", "Counting from the valence-band top, the study from r²SCAN's energies, in HSE06's gap of 3.2 eV, has (+1/−1) at 3.04 eV. That puts (+1/−1) 0.14 eV below HSE06's conduction-band bottom.", "At a charge of +1, it has 4 N at 1.77 to 1.81 Å, where Ga had 4 N at 1.95 to 2.04 Å. At a charge of −1, it has 3 N at 1.74 to 1.81 Å, where Ga had 4 N at 1.95 to 2.04 Å (of which 1 N is now 3.29 Å away), and lies 0.5 Å off the site, and 2 N atoms have moved 0.8 to 0.9 Å off their sites.", "The level (+1/−1) lies so near the conduction-band bottom that the charge −1 may not be stable."]}, "run_times": {"this_property": ["Our DFT code, r²SCAN DFPT permittivity and Born charges with their ground state (18 atoms, 72 k-points, further k-points of its own for the field's response): 46 s on 16 vCPUs (AMD EPYC).", "Our DFT code, RPA@r²SCAN dielectric matrix at one q-point with its ground state (18 atoms, 2 k-points, 1,024 empty bands, 150 eV screening cutoff): 24 s on 16 vCPUs (AMD EPYC).", "Our DFT code, DD-RSH-CAM single point (18 atoms, 36 k-points): 80 s on 16 vCPUs (AMD EPYC).", "Our DFT code, r²SCAN single point (18 atoms, 36 k-points): 9 s on 4 vCPUs (AMD EPYC).", "Our DFT code, HSE06 single point (18 atoms, 36 k-points): 60 s on 16 vCPUs (AMD EPYC).", "Our DFT code, r²SCAN single point with band energies (18 atoms, 90 k-points, bands at 4 k-points): 18 s on 4 vCPUs (AMD EPYC).", "Our DFT code, r²SCAN DFPT Γ-point phonons, permittivity and Born charges with their ground state (18 atoms, 72 k-points, further k-points of its own for the field's response): 47 s on 16 vCPUs (AMD EPYC).", "pydefect, finite-size charge corrections, 13 runs: 2 to 3 s each on 4 vCPUs, summing to 32 s.", "Its runs, timed or not, include those on the perfect crystal, and the semilocal search for the defect's structures."]}}